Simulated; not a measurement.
{"formula": "K2Na3TlBr6", "space_group": "C2/m", "property": "refractive index and optical absorption", "method": {"name": "r²SCAN+rVV10 by independent particles, moved to HSE06's gap, without excitons, local fields, phonons or spin–orbit coupling", "program": "dft", "known_error": "In our tests on 54 crystals with direct gaps over 1.2 eV, it missed the refractive index measured below the gap by 3% on average, while Abbe numbers were about a quarter too high, and absorption near the edge was often only half the measured."}, "notes": ["If p, d or f levels of Tl form a band edge, spin–orbit coupling mixes them, which can shrink the spread between polarisations.", "The onsets share the error of HSE06's gap. In our tests on ten halides of Tl or Pb, HSE06 without spin–orbit coupling missed the measured gap by 0.3 eV on average, either way.", "In our tests on five halides of Tl or Pb, HSE06's gap with the coupling was 0.4 to 1.0 eV narrower than the measured one.", "Coordinates of k are in the reciprocal axes of the conventional cell.", "The remaining notes are on the crystal's structure and ground state.", "Without spin–orbit coupling, the gap in r²SCAN+rVV10 of a halide of Tl or Pb is typically about 10% too narrow.", "With spin–orbit coupling a gap in r²SCAN+rVV10 is usually too narrow, so it needn't be nearer the real one than the gap without."], "caution": "Some of these results are doubtful; see the notes after them.", "structure": {"cell": {"a": 19.345, "b": 4.361, "c": 8.908, "beta": 104.99}, "sites": [["K", "4i", 0.3344, 0, 0.1706], ["Na", "2a", 0, 0, 0], ["Na", "4i", 0.3336, 0, 0.6698], ["Tl", "2c", 0, 0, 0.5], ["Br", "4i", 0.1613, 0, 0.0955], ["Br", "4i", 0.174, 0, 0.5665], ["Br", "4i", 0.4932, 0, 0.7701]], "relaxed_in": "r²SCAN+rVV10", "starting_structure": "a calculated one from the Alexandria database"}, "values": {"refractive_index_at_long_wavelengths": 1.77, "electronic_permittivity": 3.14, "refractive_index_at_589_nm": 1.81, "refractive_index_at_589_nm_by_polarisation": {"along b": 1.8, "at 52° from a": 1.81, "at 37° from c": 1.83}, "birefringence_at_long_wavelengths": 0.025, "birefringence_at_589_nm": 0.029, "abbe_number": 26, "onset_of_direct_absorption_at_1_per_μm_eV": 4.63, "onset_above_band_gap_eV": 0.28, "onset_of_direct_absorption_at_10_per_μm_eV": 4.9, "direct_absorption_at_589_nm_per_μm": 0, "efficiency_of_an_ideal_solar_cell_0.5_μm_thick_by_direct_absorption_percent": 0.0}, "ground_state": {"method": "r²SCAN+rVV10", "program": "dft", "energy_above_hull_meV_per_atom": 19, "magnetic_order": "none"}, "notes_on_the_results": {"notes": ["Every transition is moved up by 0.48 eV, which makes the least direct gap 4.61 eV, as in HSE06. The band gap in HSE06 is 4.35 eV, and without phonons nothing is absorbed between the two.", "The transition across r²SCAN+rVV10's least direct gap, at the zone-boundary point k = (1, 0, −0.5), is allowed: its Kane energy 2|p|²/m is 1.19 eV, as a mean over polarisations.", "Some polarisation reaches 1 per μm at 4.61 eV, and at 4.76 eV all of them do, a spread of 0.15 eV. The first polarisation lies at 26° from c and the last along b, 90° apart.", "Up to 12 eV, the mean ε₂, smoothed by 0.1 eV, has peaks of 3.7 at 6.4 eV, 4.0 at 8.4 eV and 3.8 at 10.3 eV.", "Spin–orbit coupling, which is left out, narrows the least direct gap by 0.34 eV, and may move the onsets by as much."]}, "run_times": {"this_property": ["HSE06 single point with band energies (12 atoms, 15 k-points, bands at 7 k-points): 7 s on 16 vCPUs (AMD EPYC).", "r²SCAN+rVV10 single point with independent-particle optics (12 atoms, 60 k-points, 30-point k-mesh for the optics, 114 bands, k·p interpolation between the k-points): 95 s on 4 vCPUs (Intel Xeon).", "r²SCAN+rVV10 single point with independent-particle optics (12 atoms, 60 k-points, 1 k-point for the optics, 31 empty bands): 49 s on 4 vCPUs (Intel Xeon).", "Together these used 11 vCPU-minutes."]}}